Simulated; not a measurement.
{"formula": "Ca6Bi2PS", "space_group": "P2_1/c", "property": "relaxed structure and formation energy", "method": {"name": "r²SCAN+rVV10", "program": "our DFT code"}, "notes": ["A learned potential took the relaxation's first steps, and DFT finished it. No distortion of lower symmetry was looked for, except any that an order of spins or orbitals brings, so the crystal may be unstable against one.", "The hull is built from a list of measured and predicted phases of these elements, in the same method. Most of those were relaxed by a learned potential and then loosely by DFT, which in a few left the potential's cell as it was.", "Without spin–orbit coupling, which lowers free atoms of Tl, Pb, Bi and Po, the cohesive energy is too high.", "The states at the Fermi level are averaged over about 0.1 eV.", "A label such as Ca1 counts that element's sites, in the structure's order.", "Our list of phases has no other structure of this formula, so none was compared."], "caution": "Some of these results are doubtful; see the notes after them.", "values": {"formation_energy_eV_per_atom": -1.318, "energy_above_hull_meV_per_atom": 95, "cohesive_energy_eV_per_atom": 3.82, "band_gap_eV": 0.0, "states_at_fermi_level_per_eV_per_atom": 0.27, "unenhanced_sommerfeld_coefficient_mJ_per_K2_per_mol_of_atoms": 0.65, "density_g_per_cm3": 3.97, "volume_Å3_per_atom": 30.2, "magnetic_order": "ferromagnetic", "kind_of_order_is_decided_in_this_method": true, "net_moment_μB_per_formula_unit": 0.99, "formation_energy_with_spin_orbit_eV_per_atom": -1.306, "band_gap_with_spin_orbit_eV": 0.0, "states_at_fermi_level_with_spin_orbit_per_eV_per_atom": 0.28, "dimensions_of_bonding": 3, "is_polar": false, "nearest_neighbours_Å": {"Ca–P": 2.74, "Ca–S": 2.76, "Ca–Bi": 3.19}, "neighbours": {"Ca1": "1 P at 2.74 Å, 1 S at 2.76 Å (P–Ca–S 143°) and 2 Bi at 3.19 and 3.21 Å [CaPSBi₂, with angles of 90 to 143°]", "Ca2": "1 P at 2.83 Å, 1 S at 2.83 Å (P–Ca–S 145°) and 3 Bi (1 at 3.22, 1 at 3.38 and 1 at 3.63 Å)", "Ca3": "1 P at 2.80 Å, 1 S at 2.88 Å and 3 Bi (1 at 3.21, 1 at 3.36 and 1 at 3.68 Å)", "Bi": "8 Ca at 3.19 to 3.68 Å [1 more Ca at 4.26 Å]", "P": "6 Ca (2 at 2.74, 2 at 2.80 and 2 at 2.83 Å) [PCa₆ octahedron]", "S": "6 Ca (2 at 2.76, 2 at 2.83 and 2 at 2.88 Å) [SCa₆ octahedron, angles 86 to 94°]"}, "shortest_distances_of_other_pairs_Å": {"Ca–Ca": 3.85}, "lowest_mixture_of_other_formulas": [{"formula": "Ca5Bi3", "space_group": "Pnma", "share_of_atoms": 0.4, "formation_energy_eV_per_atom": -1.048, "structure_is_from": "the Materials Project"}, {"formula": "Ca5BiP2", "space_group": "I4/mcm", "share_of_atoms": 0.4, "formation_energy_eV_per_atom": -1.24, "structure_is_by_analogy": true}, {"formula": "CaS", "space_group": "Fm-3m", "share_of_atoms": 0.2, "formation_energy_eV_per_atom": -2.485, "structure_is_from": "the Materials Project"}], "energy_above_that_mixture_meV_per_atom": 95}, "structure": {"cell": {"a": 7.181, "b": 8.044, "c": 12.681, "beta": 124.47}, "sites": [["Ca", "4e", 0.1362, 0.0389, 0.2491], ["Ca", "4e", 0.2355, 0.6963, 0.0537], ["Ca", "4e", 0.3737, 0.1892, 0.0559], ["Bi", "4e", 0.2845, 0.0878, 0.7473], ["P", "2a", 0, 0, 0], ["S", "2d", 0.5, 0, 0.5]], "relaxed_in": "r²SCAN+rVV10", "before_relaxation": {"source": "a calculated one from the Alexandria database", "space_group": "P2_1/c", "cell": {"a": 7.281, "b": 8.042, "c": 12.836, "beta": 124.46}, "sites": [["Ca", "4e", 0.1418, 0.0366, 0.249], ["Ca", "4e", 0.2352, 0.6966, 0.0521], ["Ca", "4e", 0.3664, 0.1902, 0.0528], ["Bi", "4e", 0.2816, 0.083, 0.7483], ["P", "2a", 0, 0, 0], ["S", "2d", 0.5, 0, 0.5]]}}, "notes_on_the_results": {"notes": ["The values with spin–orbit coupling rest on a further run, with no atom moved and the spins started along c. All the others leave it out. In our tests on six compounds, our DFT code and VASP differed by 0.01 eV per atom on average in the coupling's effect on the formation energy. The coupling's change in the states at the Fermi level is only rough, above all near a band's edge, since its tetrahedra aren't corrected for the bands' curvature. The states vary steeply with energy near the Fermi level, so their average can be far from the density at that level itself.", "The formation energy is relative to fcc Ca, rhombohedral Bi, black P (measured enthalpies usually start from red P or else from white P, which lies higher) and orthorhombic S₈.", "DFT often gives a metal weak moments that the real one lacks, so this one's may not be real.", "It has no gap, as the valence and conduction bands overlap, by at least 0.32 eV.", "With spin–orbit coupling it has no gap, as the valence and conduction bands, of both spins together, overlap by at least 0.31 eV. Without it there is none, as they overlap by at least 0.32 eV. The two overlaps come from different k-points, so a change in them needn't all be the coupling's."], "on_the_method": {"known_error": "On compounds with a large volume per atom in our tests, it missed measured formation enthalpies by 0.06 eV per atom and volumes by 1.7% on average. Its competing phases and elements may have used any of our builds. Put on one zero, their energies agreed within 0.13 meV per atom in nine of ten, but about one magnetic run in fifty ended in another state."}}, "run_times": {"relaxation_and_ground_state": ["The learned potential PET-MAD, first guess at the structure, which DFT may not use (20 atoms): 12 s on 4 vCPUs (AMD EPYC).", "Our DFT code, r²SCAN+rVV10 single point, 14 runs (20 atoms): from 9 s (18 k-points, spin-polarised) to 2.9 min (144 k-points, spin-polarised) on 16 vCPUs, summing to 8.4 min.", "Our DFT code, r²SCAN+rVV10 relaxation, 3 runs (20 atoms): from 57 s (72 k-points, 4 steps) to 71 s (72 k-points, spin-polarised, 6 steps) on 16 vCPUs (Intel Xeon), summing to 3.2 min.", "Our DFT code, r²SCAN+rVV10 single point with band energies, 4 runs (20 atoms, 144 k-points, spin-polarised): from 31 s (bands at 5 k-points) to 95 s (bands at 144 k-points) on 16 vCPUs, summing to 4.0 min.", "Our DFT code, r²SCAN+rVV10 single point with density of states (20 atoms, 36 k-points, 288-point k-mesh for the density of states, spin-polarised): 44 s on 16 vCPUs (AMD EPYC).", "Our DFT code, r²SCAN+rVV10+SOC single point with density of states (20 atoms, 36 k-points, 288-point k-mesh for the density of states): 4.9 min on 16 vCPUs (Intel Xeon).", "Our DFT code, r²SCAN+rVV10+SOC single point with band energies (20 atoms, 36 k-points, bands at 16 k-points): 2.3 min on 16 vCPUs (Intel Xeon).", "Together these used 6.3 vCPU-hours."]}}